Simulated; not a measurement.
{"formula": "BaIn2P2", "space_group": "P2_1/m", "property": "barrier to an ion's migration", "of": {"ion": "P", "charge": -3, "mechanism": "vacancy", "path": "the easiest"}, "method": {"name": "r²SCAN+rVV10 in a supercell, on paths from nudged elastic bands in the learned potential PET-MAD", "program": "The DFT code, with UPET 0.3.1 and ASE 3.30 for the paths", "known_error": "Ions with a charge of over 2, whose supercells err more, weren't tested against measurements, but plain r²SCAN missed 15 measured barriers of other vacancies by 0.12 eV on average."}, "caution": "The crystal's structure or ground state is in some doubt; see the notes after the results.", "values": {"barrier_eV": null}, "structure": {"cell": {"a": 10.015, "b": 4.187, "c": 13.033, "beta": 95.31}, "sites": [["Ba", "2e", 0.0525, 0.25, 0.344], ["Ba", "2e", 0.66, 0.25, 0.9106], ["In", "2e", 0.0525, 0.25, 0.9041], ["In", "2e", 0.2724, 0.25, 0.7828], ["In", "2e", 0.4541, 0.25, 0.3365], ["In", "2e", 0.6872, 0.25, 0.467], ["P", "2e", 0.1079, 0.25, 0.1053], ["P", "2e", 0.1755, 0.25, 0.5888], ["P", "2e", 0.5773, 0.25, 0.1629], ["P", "2e", 0.7036, 0.25, 0.6669]], "relaxed_in": "r²SCAN+rVV10", "starting_structure": "a measured one from the Crystallography Open Database"}, "ground_state": {"method": "r²SCAN+rVV10", "program": "dft", "energy_above_hull_meV_per_atom": 0, "magnetic_order": "none"}, "notes_on_the_results": {"notes": ["No barrier is given, since with the charge of P as a simple ion, the vacancy's supercell has no gap left, so either that isn't its charge or the supercell is too small.", "The search ran in the learned potential PET-MAD, in a supercell of 60 atoms that repeats every 10.0 Å, with the crystal's lattice held. The vacancy is made by removing P³⁻, against a uniform background charge. A real vacancy may take a lower charge than that.", "As the potential relaxes it, without DFT, the vacancy is lowest at P1. It is 0.39 eV higher at P4, 0.59 eV higher at P2 and 0.74 eV higher at P3. In r²SCAN+rVV10, with the potential's correction for the cell's size, P1 is the lowest, and P4 is 0.49 eV higher.", "Energies are counted from the vacancy's lowest form, and the potential's values, with the same correction for the cell's size, are in brackets. Those values and all of the potential's other figures below come from structures that the potential relaxed and DFT didn't. The vacancy's hop calculated in r²SCAN+rVV10 is one from P1 to P1, of 4.19 Å along b, with its saddle at 1.82 eV (2.15).", "The potential's own energies, on structures that it relaxed and DFT didn't, give 2.15 eV. Taken as they stand, DFT's give a path along b at 1.82 eV, which includes +0.05 eV for the cell's size, from structures that the potential relaxed and DFT didn't. That figure fails a check, so it may be far off, and doesn't count as a value.", "In the supercell the potential has 2.10 eV for the saddle that limits its own easiest path, and on the same structures, with no atom moved, a second potential, PET-OMat, has 1.89 eV.", "The remaining notes are on the crystal's structure and ground state.", "Learned potentials relaxed some other structures of this formula and put them higher, and DFT didn't calculate them, so one may still be lower.", "At its size, the gap in r²SCAN+rVV10 is typically 20 to 40% too narrow, by our tests, and can be under half the real one."]}, "run_times": {"this_property": ["The learned potential PET-MAD, relaxations and nudged elastic bands for a vacancy's hops, then single points of the smaller cell in PET-OMat (59 atoms, at least 11 paths, minima and saddles relaxed again with 239 atoms): 11 min on 16 vCPUs (Intel Xeon).", "The learned potential PET-MAD, finite-difference Hessian to precondition DFT's steps, 3 runs (59 atoms): 35 to 48 s each on 4 vCPUs (AMD EPYC), summing to 2.0 min.", "r²SCAN+rVV10 single point, 13 runs (59 atoms, 4 k-points, charged cell): 16 to 21 s each on 16 vCPUs (AMD EPYC), summing to 3.8 min.", "Together these used 4.0 vCPU-hours."]}}